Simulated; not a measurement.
{"material": "amorphous Hf₀.₈B₀.₂O₁.₃₈N₀.₃₅ on GaN", "family": "amorphous insulators on GaN and silicon carbide", "design": {"channel": "GaN", "host": "Hf", "guest": "B", "share": 0.2, "nitrogen": 0.2}, "what": "one periodic stack of amorphous Hf₀.₈B₀.₂O₁.₃₈N₀.₃₅ and GaN(0001), with two interfaces", "formula": "Ga120Hf33B8H18N136O63", "method": "Quenched from the melt with the learned potential PET-MAD, and partly relaxed in r²SCAN with the channel's inner planes held. The barriers use this stack's line-up, HSE06 edges for the channel, and dielectric-dependent PBE0 edges for the vibrating glass. The channel is two mirrored halves, whose backs are capped with hydrogen and face each other across a gap.", "check_against_measurements": {"summary": "Barriers for holes were compared with 18 photoemission values from three groups, mostly of simple oxides on GaN. A change of insulator within one group's values was 0.63 eV off, against 1.03 eV for predicting no change, but among the metal oxides alone it was hardly better than predicting no change. Barriers for electrons failed the same check (1.6 eV off, no better than no change), and oxynitrides, the interface's own dipole and the other properties are unchecked.", "properties": {"barrier for holes": {"bar": "missed, with an error in a change of 0.63 eV, where 0.5 was allowed and predicting no change gives 1.03", "least_change_taken_as_resolved": "0.65 eV"}}, "failed": {"barrier for electrons": "an error in a change of 1.63 eV, against a bar of 0.50 and 1.60 for predicting no change"}}, "known_limit": "Against 12 measured cases on GaN and SiC, ten of this method's conduction edges were within about 0.8 eV, as often high as low. MgO's was about 3 eV too low, and that of an oxide of Al and Ti 1.5 eV too high. So a change in the barrier for electrons between insulators was no better than predicting none.", "caveats": ["By our own rule, a cell is partly crystallised if its cations' strongest Bragg peak is over half a perfect crystal's. Glassy ones have 0.15 to 0.4 of it, and some lie between.", "The hybrid's gaps of these glasses can miss those of real films by about 2 eV either way. Silica's is 9.9 eV against a measured 8.9 (Afanas'ev and Stesmans, 2000), and MgO's barriers on GaN are 2.3 eV for holes and 0.1 for electrons, against a measured 1.2 and 2.8 (Supardan and colleagues, 2019)."], "against_photoemission": "This very pair wasn't compared. In the check's HfO₂ on GaN, the barrier for holes is 0.31 eV above the median of 2 series of measurements (whose values span 1.3 eV). Nitrogen moves the valence edge, and this design may miss by another amount.", "quench_ps": 13.8, "partly_crystallised": false, "strongest_bragg_peak_of_the_cations": 0.193, "barriers_ev": {"electrons": 1.576, "holes": 0.265}, "r2scan_gap_at_one_k_point_ev": 1.411, "largest_force_left_ev_angstrom": 0.078, "structure_from_learned_potential": {"lattice_angstrom": [[9.567, 5.524, 0.0], [-9.567, 5.524, 0.0], [0.0, 0.0, 44.325]], "sites_fractional": [["Ga", 0.9923, 0.4975, 0.634], ["Ga", 0.1616, 0.8311, 0.6309], ["Ga", 0.0044, 0.9986, 0.6341], ["Ga", 0.1558, 0.327, 0.6334], ["Ga", 0.3276, 0.6606, 0.6309], ["Ga", 0.3298, 0.1768, 0.6306], ["Ga", 0.4947, 0.4977, 0.638], ["Ga", 0.6654, 0.8314, 0.6328], ["Ga", 0.4845, 0.9882, 0.6301], ["Ga", 0.6643, 0.3304, 0.6241], ["Ga", 0.831, 0.6639, 0.634], ["Ga", 0.8287, 0.1651, 0.6328], ["N", 0.1591, 0.6617, 0.6178], ["N", 0.3268, 0.0047, 0.6181], ["N", 0.1575, 0.1647, 0.6167], ["N", 0.3276, 0.4926, 0.6201], ["N", 0.4968, 0.8276, 0.6173], ["N", 0.5033, 0.3399, 0.6176], ["N", 0.665, 0.6642, 0.6194], ["N", 0.8359, 0.0008, 0.6199], ["N", 0.6568, 0.1579, 0.6181], ["N", 0.8304, 0.4982, 0.6174], ["N", 0.9958, 0.8313, 0.6181], ["N", 0.9921, 0.3333, 0.6185], ["Ga", 0.1654, 0.6655, 0.574], ["Ga", 0.3321, 0.0009, 0.5738], ["Ga", 0.1642, 0.166, 0.5737], ["Ga", 0.3331, 0.4984, 0.5753], ["Ga", 0.5002, 0.8318, 0.5736], ["Ga", 0.4991, 0.3352, 0.5734], ["Ga", 0.6664, 0.6659, 0.5754], ["Ga", 0.8345, 0.9998, 0.5751], ["Ga", 0.6659, 0.1642, 0.5732], ["Ga", 0.8354, 0.5022, 0.5733], ["Ga", 0.999, 0.8336, 0.5743], ["Ga", 0.9996, 0.334, 0.5746], ["N", 0.0, 0.5, 0.56], ["N", 0.1667, 0.8333, 0.56], ["N", 0.0, 0.0, 0.56], ["N", 0.1667, 0.3333, 0.56], ["N", 0.3333, 0.6667, 0.56], ["N", 0.3333, 0.1667, 0.56], ["N", 0.5, 0.5, 0.56], ["N", 0.6667, 0.8333, 0.56], ["N", 0.5, 0.0, 0.56], ["N", 0.6667, 0.3333, 0.56], ["N", 0.8333, 0.6667, 0.56], ["N", 0.8333, 0.1667, 0.56], ["Ga", 0.0, 0.5, 0.5158], ["Ga", 0.1667, 0.8333, 0.5158], ["Ga", 0.0, 0.0, 0.5158], ["Ga", 0.1667, 0.3333, 0.5158], ["Ga", 0.3333, 0.6667, 0.5158], ["Ga", 0.3333, 0.1667, 0.5158], ["Ga", 0.5, 0.5, 0.5158], ["Ga", 0.6667, 0.8333, 0.5158], ["Ga", 0.5, 0.0, 0.5158], ["Ga", 0.6667, 0.3333, 0.5158], ["Ga", 0.8333, 0.6667, 0.5158], ["Ga", 0.8333, 0.1667, 0.5158], ["N", 0.1667, 0.6667, 0.5014], ["N", 0.3333, 1.0, 0.5014], ["N", 0.1667, 0.1667, 0.5014], ["N", 0.3333, 0.5, 0.5014], ["N", 0.5, 0.8333, 0.5014], ["N", 0.5, 0.3333, 0.5014], ["N", 0.6667, 0.6667, 0.5014], ["N", 0.8333, 1.0, 0.5014], ["N", 0.6667, 0.1667, 0.5014], ["N", 0.8333, 0.5, 0.5014], ["N", 0.0, 0.8333, 0.5014], ["N", 1.0, 0.3333, 0.5014], ["Ga", 0.1667, 0.6667, 0.4572], ["Ga", 0.3333, 1.0, 0.4572], ["Ga", 0.1667, 0.1667, 0.4572], ["Ga", 0.3333, 0.5, 0.4572], ["Ga", 0.5, 0.8333, 0.4572], ["Ga", 0.5, 0.3333, 0.4572], ["Ga", 0.6667, 0.6667, 0.4572], ["Ga", 0.8333, 1.0, 0.4572], ["Ga", 0.6667, 0.1667, 0.4572], ["Ga", 0.8333, 0.5, 0.4572], ["Ga", 0.0, 0.8333, 0.4572], ["Ga", 1.0, 0.3333, 0.4572], ["N", 0.0, 0.5, 0.4428], ["N", 0.1667, 0.8333, 0.4428], ["N", 0.0, 0.0, 0.4428], ["N", 0.1667, 0.3333, 0.4428], ["N", 0.3333, 0.6667, 0.4428], ["N", 0.3333, 0.1667, 0.4428], ["N", 0.5, 0.5, 0.4428], ["N", 0.6667, 0.8333, 0.4428], ["N", 0.5, 0.0, 0.4428], ["N", 0.6667, 0.3333, 0.4428], ["N", 0.8333, 0.6667, 0.4428], ["N", 0.8333, 0.1667, 0.4428], ["Ga", 0.0, 0.5, 0.3986], ["Ga", 0.1667, 0.8333, 0.3986], ["Ga", 0.0, 0.0, 0.3986], ["Ga", 0.1667, 0.3333, 0.3986], ["Ga", 0.3333, 0.6667, 0.3986], ["Ga", 0.3333, 0.1667, 0.3986], ["Ga", 0.5, 0.5, 0.3986], ["Ga", 0.6667, 0.8333, 0.3986], ["Ga", 0.5, 0.0, 0.3986], ["Ga", 0.6667, 0.3333, 0.3986], ["Ga", 0.8333, 0.6667, 0.3986], ["Ga", 0.8333, 0.1667, 0.3986], ["N", 0.1667, 0.6667, 0.3842], ["N", 0.3333, 1.0, 0.3842], ["N", 0.1667, 0.1667, 0.3842], ["N", 0.3333, 0.5, 0.3842], ["N", 0.5, 0.8333, 0.3842], ["N", 0.5, 0.3333, 0.3842], ["N", 0.6667, 0.6667, 0.3842], ["N", 0.8333, 1.0, 0.3842], ["N", 0.6667, 0.1667, 0.3842], ["N", 0.8333, 0.5, 0.3842], ["N", 0.0, 0.8333, 0.3842], ["N", 1.0, 0.3333, 0.3842], ["H", 0.3333, 1.0, 0.3612], ["H", 0.1667, 0.1667, 0.3612], ["H", 0.3333, 0.5, 0.3612], ["H", 0.5, 0.8333, 0.3612], ["H", 0.6667, 0.6667, 0.3612], ["H", 0.6667, 0.1667, 0.3612], ["H", 0.8333, 0.5, 0.3612], ["H", 0.0, 0.8333, 0.3612], ["H", 1.0, 0.3333, 0.3612], ["Ga", 0.0007, 0.5017, 0.0026], ["Ga", 0.1621, 0.8318, 0.0003], ["Ga", 0.0042, 0.0073, 0.9951], ["Ga", 0.1796, 0.3366, 0.9986], ["Ga", 0.3329, 0.6668, 0.0006], ["Ga", 0.3313, 0.1637, 0.9997], ["Ga", 0.501, 0.4991, 0.9956], ["Ga", 0.6683, 0.8363, 0.001], ["Ga", 0.5095, 0.0085, 0.0027], ["Ga", 0.6652, 0.3373, 0.0034], ["Ga", 0.8378, 0.6722, 0.0025], ["Ga", 0.8421, 0.1789, 1.0], ["N", 0.1669, 0.6683, 0.0153], ["N", 0.335, 0.9966, 0.0143], ["N", 0.1656, 0.1644, 0.0145], ["N", 0.3409, 0.5054, 0.0141], ["N", 0.5018, 0.8355, 0.0147], ["N", 0.4952, 0.3333, 0.0145], ["N", 0.6659, 0.6662, 0.0133], ["N", 0.8368, 0.0073, 0.0121], ["N", 0.6763, 0.1751, 0.0163], ["N", 0.8351, 0.5042, 0.0155], ["N", 0.0015, 0.8424, 0.0148], ["N", 0.0103, 0.3381, 0.014], ["Ga", 0.1672, 0.6675, 0.059], ["Ga", 0.3332, 0.9997, 0.0585], ["Ga", 0.1659, 0.1657, 0.0579], ["Ga", 0.3347, 0.5001, 0.0579], ["Ga", 0.5001, 0.8332, 0.0588], ["Ga", 0.4978, 0.3335, 0.0584], ["Ga", 0.665, 0.6653, 0.0581], ["Ga", 0.8351, 0.0014, 0.0576], ["Ga", 0.6684, 0.1676, 0.0596], ["Ga", 0.8338, 0.5008, 0.0595], ["Ga", 0.0008, 0.8359, 0.0585], ["Ga", 0.0022, 0.3336, 0.0585], ["N", 0.0, 0.5, 0.073], ["N", 0.1667, 0.8333, 0.073], ["N", 0.0, 0.0, 0.073], ["N", 0.1667, 0.3333, 0.073], ["N", 0.3333, 0.6667, 0.073], ["N", 0.3333, 0.1667, 0.073], ["N", 0.5, 0.5, 0.073], ["N", 0.6667, 0.8333, 0.073], ["N", 0.5, 0.0, 0.073], ["N", 0.6667, 0.3333, 0.073], ["N", 0.8333, 0.6667, 0.073], ["N", 0.8333, 0.1667, 0.073], ["Ga", 0.0, 0.5, 0.1172], ["Ga", 0.1667, 0.8333, 0.1172], ["Ga", 0.0, 0.0, 0.1172], ["Ga", 0.1667, 0.3333, 0.1172], ["Ga", 0.3333, 0.6667, 0.1172], ["Ga", 0.3333, 0.1667, 0.1172], ["Ga", 0.5, 0.5, 0.1172], ["Ga", 0.6667, 0.8333, 0.1172], ["Ga", 0.5, 0.0, 0.1172], ["Ga", 0.6667, 0.3333, 0.1172], ["Ga", 0.8333, 0.6667, 0.1172], ["Ga", 0.8333, 0.1667, 0.1172], ["N", 0.1667, 0.6667, 0.1316], ["N", 0.3333, 1.0, 0.1316], ["N", 0.1667, 0.1667, 0.1316], ["N", 0.3333, 0.5, 0.1316], ["N", 0.5, 0.8333, 0.1316], ["N", 0.5, 0.3333, 0.1316], ["N", 0.6667, 0.6667, 0.1316], ["N", 0.8333, 1.0, 0.1316], ["N", 0.6667, 0.1667, 0.1316], ["N", 0.8333, 0.5, 0.1316], ["N", 0.0, 0.8333, 0.1316], ["N", 1.0, 0.3333, 0.1316], ["Ga", 0.1667, 0.6667, 0.1758], ["Ga", 0.3333, 1.0, 0.1758], ["Ga", 0.1667, 0.1667, 0.1758], ["Ga", 0.3333, 0.5, 0.1758], ["Ga", 0.5, 0.8333, 0.1758], ["Ga", 0.5, 0.3333, 0.1758], ["Ga", 0.6667, 0.6667, 0.1758], ["Ga", 0.8333, 1.0, 0.1758], ["Ga", 0.6667, 0.1667, 0.1758], ["Ga", 0.8333, 0.5, 0.1758], ["Ga", 0.0, 0.8333, 0.1758], ["Ga", 1.0, 0.3333, 0.1758], ["N", 0.0, 0.5, 0.1902], ["N", 0.1667, 0.8333, 0.1902], ["N", 0.0, 0.0, 0.1902], ["N", 0.1667, 0.3333, 0.1902], ["N", 0.3333, 0.6667, 0.1902], ["N", 0.3333, 0.1667, 0.1902], ["N", 0.5, 0.5, 0.1902], ["N", 0.6667, 0.8333, 0.1902], ["N", 0.5, 0.0, 0.1902], ["N", 0.6667, 0.3333, 0.1902], ["N", 0.8333, 0.6667, 0.1902], ["N", 0.8333, 0.1667, 0.1902], ["Ga", 0.0, 0.5, 0.2344], ["Ga", 0.1667, 0.8333, 0.2344], ["Ga", 0.0, 0.0, 0.2344], ["Ga", 0.1667, 0.3333, 0.2344], ["Ga", 0.3333, 0.6667, 0.2344], ["Ga", 0.3333, 0.1667, 0.2344], ["Ga", 0.5, 0.5, 0.2344], ["Ga", 0.6667, 0.8333, 0.2344], ["Ga", 0.5, 0.0, 0.2344], ["Ga", 0.6667, 0.3333, 0.2344], ["Ga", 0.8333, 0.6667, 0.2344], ["Ga", 0.8333, 0.1667, 0.2344], ["N", 0.1667, 0.6667, 0.2488], ["N", 0.3333, 1.0, 0.2488], ["N", 0.1667, 0.1667, 0.2488], ["N", 0.3333, 0.5, 0.2488], ["N", 0.5, 0.8333, 0.2488], ["N", 0.5, 0.3333, 0.2488], ["N", 0.6667, 0.6667, 0.2488], ["N", 0.8333, 1.0, 0.2488], ["N", 0.6667, 0.1667, 0.2488], ["N", 0.8333, 0.5, 0.2488], ["N", 0.0, 0.8333, 0.2488], ["N", 1.0, 0.3333, 0.2488], ["H", 0.3333, 1.0, 0.2718], ["H", 0.1667, 0.1667, 0.2718], ["H", 0.3333, 0.5, 0.2718], ["H", 0.5, 0.8333, 0.2718], ["H", 0.6667, 0.6667, 0.2718], ["H", 0.6667, 0.1667, 0.2718], ["H", 0.8333, 0.5, 0.2718], ["H", 0.0, 0.8333, 0.2718], ["H", 1.0, 0.3333, 0.2718], ["N", 0.8694, 0.662, 0.6752], ["Hf", 0.9328, 0.279, 0.7079], ["O", 0.5918, 0.3902, 0.9107], ["O", 0.0851, 0.4208, 0.9236], ["O", 0.6746, 0.6208, 0.9146], ["O", 0.7029, 0.8506, 0.827], ["B", 0.9101, 0.5708, 0.6891], ["N", 0.3267, 0.6845, 0.9578], ["N", 0.215, 0.3242, 0.9582], ["O", 0.1842, 0.4448, 0.8571], ["B", 0.5848, 0.495, 0.9283], ["N", 0.1426, 0.877, 0.7425], ["Hf", 0.0875, 0.8688, 0.7866], ["O", 0.0159, 0.9967, 0.7821], ["N", 0.9336, 0.5335, 0.858], ["Hf", 0.325, 0.4602, 0.821], ["Hf", 0.6867, 0.163, 0.7605], ["O", 0.6804, 0.8654, 0.6742], ["B", 0.969, 0.7393, 0.9436], ["Hf", 0.0245, 0.8315, 0.7031], ["Hf", 0.7747, 0.5549, 0.8801], ["O", 0.1601, 0.4218, 0.7966], ["O", 0.3099, 0.979, 0.7915], ["O", 0.8234, 0.1092, 0.7862], ["O", 0.8564, 0.3809, 0.9149], ["O", 0.6567, 0.5354, 0.7296], ["O", 0.0725, 0.0056, 0.6755], ["N", 0.5056, 0.0729, 0.7292], ["O", 0.9824, 0.0499, 0.8409], ["Hf", 0.1087, 0.5351, 0.7745], ["O", 0.1774, 0.6277, 0.89], ["O", 0.3247, 0.8854, 0.9198], ["O", 0.3356, 0.2763, 0.6643], ["N", 0.1055, 0.7909, 0.9577], ["O", 0.723, 0.8113, 0.7691], ["O", 0.4512, 0.5891, 0.8557], ["Hf", 0.8085, 0.8318, 0.9307], ["Hf", 0.4346, 0.281, 0.8789], ["Hf", 0.4959, 0.8456, 0.9388], ["O", 0.5363, 0.5756, 0.6761], ["O", 0.3037, 0.1072, 0.9603], ["O", 0.3019, 0.6705, 0.6719], ["B", 0.3033, 0.8061, 0.6807], ["O", 0.5559, 0.059, 0.9058], ["Hf", 0.9972, 0.3906, 0.878], ["N", 0.966, 0.7693, 0.9115], ["O", 0.0984, 0.4659, 0.7299], ["O", 0.5305, 0.9507, 0.7804], ["Hf", 0.5191, 0.7631, 0.7703], ["Hf", 0.6546, 0.7093, 0.7067], ["O", 0.1152, 0.6857, 0.8028], ["Hf", 0.9755, 0.9114, 0.8685], ["Hf", 0.6844, 0.2139, 0.9364], ["Hf", 0.8255, 0.0736, 0.83], ["O", 0.8866, 0.6979, 0.7802], ["O", 0.0323, 0.1708, 0.7268], ["Hf", 0.4619, 0.9986, 0.8228], ["B", 0.9545, 0.3861, 0.9399], ["O", 0.2942, 0.3964, 0.717], ["N", 0.997, 0.0059, 0.9506], ["Hf", 0.7948, 0.5077, 0.7536], ["Hf", 0.4492, 0.4048, 0.7428], ["O", 0.8089, 0.7041, 0.8495], ["Hf", 0.7988, 0.3946, 0.8257], ["Hf", 0.335, 0.894, 0.7507], ["Hf", 0.1631, 0.6591, 0.935], ["Hf", 0.7263, 0.6939, 0.8061], ["Hf", 0.0838, 0.2031, 0.9228], ["N", 0.3663, 0.8027, 0.8415], ["O", 0.3608, 0.0949, 0.9012], ["O", 0.1175, 0.0661, 0.8965], ["O", 0.2993, 0.7866, 0.7119], ["N", 0.7739, 0.0923, 0.7294], ["O", 0.5547, 0.2841, 0.7556], ["O", 0.0864, 0.289, 0.6738], ["N", 0.4886, 0.749, 0.9011], ["O", 0.8468, 0.6899, 0.9601], ["O", 0.1824, 0.8191, 0.6723], ["B", 0.3415, 0.3858, 0.9416], ["O", 0.7871, 0.1671, 0.6736], ["O", 0.8754, 0.2764, 0.8409], ["O", 0.1042, 0.8623, 0.843], ["O", 0.377, 0.3532, 0.7847], ["O", 0.6532, 0.3268, 0.9628], ["O", 0.5735, 0.0347, 0.9625], ["O", 0.3539, 0.3162, 0.8406], ["O", 0.9423, 0.4747, 0.6764], ["O", 0.4795, 0.6026, 0.7386], ["O", 0.8025, 0.3376, 0.7332], ["O", 0.3674, 0.2023, 0.7224], ["Hf", 0.1768, 0.9796, 0.9313], ["O", 0.6325, 0.0193, 0.8474], ["Hf", 0.8872, 0.0074, 0.7526], ["Hf", 0.4954, 0.2962, 0.8112], ["N", 0.3189, 0.36, 0.9073], ["O", 0.5567, 0.8246, 0.7234], ["O", 0.8652, 0.8563, 0.7196], ["O", 0.942, 0.6096, 0.7201], ["O", 0.4411, 0.9317, 0.6708], ["Hf", 0.3011, 0.5957, 0.7174], ["B", 0.4717, 0.1802, 0.7336], ["B", 0.4176, 0.0131, 0.9072], ["O", 0.9932, 0.5035, 0.9597], ["O", 0.5074, 0.6175, 0.8001], ["O", 0.6607, 0.8341, 0.958], ["O", 0.8728, 0.2448, 0.9552], ["N", 0.3076, 0.688, 0.7607], ["N", 0.4856, 0.4706, 0.9521], ["Hf", 0.327, 0.5463, 0.8919], ["O", 0.6712, 0.4816, 0.7957], ["N", 0.6315, 0.3959, 0.8518], ["Hf", 0.6242, 0.9959, 0.6971], ["O", 0.9509, 0.2019, 0.8924], ["Hf", 0.545, 0.8091, 0.8583], ["Hf", 0.1921, 0.2066, 0.6964], ["Hf", 0.148, 0.7116, 0.8472], ["O", 0.6287, 0.2092, 0.8047], ["O", 0.8935, 0.4404, 0.785], ["O", 0.8055, 0.8984, 0.8906], ["O", 0.4231, 0.1357, 0.8435]]}, "structure_after_r2scan": {"lattice_angstrom": [[9.567, 5.524, 0.0], [-9.567, 5.524, 0.0], [0.0, 0.0, 44.325]], "sites_fractional": [["Ga", 0.9954, 0.4985, 0.6342], ["Ga", 0.1654, 0.8326, 0.6319], ["Ga", 0.0084, 0.9998, 0.6348], ["Ga", 0.1592, 0.3282, 0.634], ["Ga", 0.3308, 0.6619, 0.6312], ["Ga", 0.3329, 0.1782, 0.6311], ["Ga", 0.4954, 0.4964, 0.639], ["Ga", 0.6682, 0.8321, 0.6333], ["Ga", 0.4888, 0.9903, 0.6305], ["Ga", 0.6672, 0.3315, 0.6246], ["Ga", 0.8337, 0.665, 0.6347], ["Ga", 0.832, 0.1656, 0.6332], ["N", 0.1622, 0.6632, 0.6181], ["N", 0.3299, 0.0057, 0.6184], ["N", 0.1607, 0.1659, 0.6171], ["N", 0.3303, 0.4939, 0.6202], ["N", 0.4997, 0.8289, 0.6173], ["N", 0.5062, 0.3406, 0.6176], ["N", 0.6671, 0.6648, 0.6197], ["N", 0.8391, 0.0017, 0.62], ["N", 0.6604, 0.1593, 0.6183], ["N", 0.8332, 0.4992, 0.6176], ["N", 0.9996, 0.8325, 0.6186], ["N", 0.9949, 0.3341, 0.6188], ["Ga", 0.1657, 0.6658, 0.5744], ["Ga", 0.3322, 0.0009, 0.5742], ["Ga", 0.1644, 0.1662, 0.5741], ["Ga", 0.3335, 0.4984, 0.5755], ["Ga", 0.5006, 0.8319, 0.5739], ["Ga", 0.4995, 0.3356, 0.5736], ["Ga", 0.6666, 0.6659, 0.5758], ["Ga", 0.835, 0.9999, 0.5754], ["Ga", 0.6662, 0.1642, 0.5734], ["Ga", 0.8357, 0.5026, 0.5736], ["Ga", 0.9996, 0.8338, 0.5748], ["Ga", 1.0, 0.3341, 0.5749], ["N", 0.0, 0.5, 0.56], ["N", 0.1667, 0.8333, 0.56], ["N", 0.0, 0.0, 0.56], ["N", 0.1667, 0.3333, 0.56], ["N", 0.3333, 0.6667, 0.56], ["N", 0.3333, 0.1667, 0.56], ["N", 0.5, 0.5, 0.56], ["N", 0.6667, 0.8333, 0.56], ["N", 0.5, 0.0, 0.56], ["N", 0.6667, 0.3333, 0.56], ["N", 0.8333, 0.6667, 0.56], ["N", 0.8333, 0.1667, 0.56], ["Ga", 0.0, 0.5, 0.5158], ["Ga", 0.1667, 0.8333, 0.5158], ["Ga", 0.0, 0.0, 0.5158], ["Ga", 0.1667, 0.3333, 0.5158], ["Ga", 0.3333, 0.6667, 0.5158], ["Ga", 0.3333, 0.1667, 0.5158], ["Ga", 0.5, 0.5, 0.5158], ["Ga", 0.6667, 0.8333, 0.5158], ["Ga", 0.5, 0.0, 0.5158], ["Ga", 0.6667, 0.3333, 0.5158], ["Ga", 0.8333, 0.6667, 0.5158], ["Ga", 0.8333, 0.1667, 0.5158], ["N", 0.1667, 0.6667, 0.5014], ["N", 0.3333, 1.0, 0.5014], ["N", 0.1667, 0.1667, 0.5014], ["N", 0.3333, 0.5, 0.5014], ["N", 0.5, 0.8333, 0.5014], ["N", 0.5, 0.3333, 0.5014], ["N", 0.6667, 0.6667, 0.5014], ["N", 0.8333, 1.0, 0.5014], ["N", 0.6667, 0.1667, 0.5014], ["N", 0.8333, 0.5, 0.5014], ["N", 0.0, 0.8333, 0.5014], ["N", 1.0, 0.3333, 0.5014], ["Ga", 0.1667, 0.6667, 0.4572], ["Ga", 0.3333, 1.0, 0.4572], ["Ga", 0.1667, 0.1667, 0.4572], ["Ga", 0.3333, 0.5, 0.4572], ["Ga", 0.5, 0.8333, 0.4572], ["Ga", 0.5, 0.3333, 0.4572], ["Ga", 0.6667, 0.6667, 0.4572], ["Ga", 0.8333, 1.0, 0.4572], ["Ga", 0.6667, 0.1667, 0.4572], ["Ga", 0.8333, 0.5, 0.4572], ["Ga", 0.0, 0.8333, 0.4572], ["Ga", 1.0, 0.3333, 0.4572], ["N", 0.0, 0.5, 0.4428], ["N", 0.1667, 0.8333, 0.4428], ["N", 0.0, 0.0, 0.4428], ["N", 0.1667, 0.3333, 0.4428], ["N", 0.3333, 0.6667, 0.4428], ["N", 0.3333, 0.1667, 0.4428], ["N", 0.5, 0.5, 0.4428], ["N", 0.6667, 0.8333, 0.4428], ["N", 0.5, 0.0, 0.4428], ["N", 0.6667, 0.3333, 0.4428], ["N", 0.8333, 0.6667, 0.4428], ["N", 0.8333, 0.1667, 0.4428], ["Ga", 0.0, 0.5, 0.3986], ["Ga", 0.1667, 0.8333, 0.3986], ["Ga", 0.0, 0.0, 0.3986], ["Ga", 0.1667, 0.3333, 0.3986], ["Ga", 0.3333, 0.6667, 0.3986], ["Ga", 0.3333, 0.1667, 0.3986], ["Ga", 0.5, 0.5, 0.3986], ["Ga", 0.6667, 0.8333, 0.3986], ["Ga", 0.5, 0.0, 0.3986], ["Ga", 0.6667, 0.3333, 0.3986], ["Ga", 0.8333, 0.6667, 0.3986], ["Ga", 0.8333, 0.1667, 0.3986], ["N", 0.1667, 0.6667, 0.3842], ["N", 0.3333, 1.0, 0.3842], ["N", 0.1667, 0.1667, 0.3842], ["N", 0.3333, 0.5, 0.3842], ["N", 0.5, 0.8333, 0.3842], ["N", 0.5, 0.3333, 0.3842], ["N", 0.6667, 0.6667, 0.3842], ["N", 0.8333, 1.0, 0.3842], ["N", 0.6667, 0.1667, 0.3842], ["N", 0.8333, 0.5, 0.3842], ["N", 0.0, 0.8333, 0.3842], ["N", 1.0, 0.3333, 0.3842], ["H", 0.3333, 1.0, 0.3612], ["H", 0.1667, 0.1667, 0.3612], ["H", 0.3333, 0.5, 0.3612], ["H", 0.5, 0.8333, 0.3612], ["H", 0.6667, 0.6667, 0.3612], ["H", 0.6667, 0.1667, 0.3612], ["H", 0.8333, 0.5, 0.3612], ["H", 0.0, 0.8333, 0.3612], ["H", 1.0, 0.3333, 0.3612], ["Ga", 0.9993, 0.4991, 0.0023], ["Ga", 0.1605, 0.8289, 0.0004], ["Ga", 0.0025, 0.005, 0.9949], ["Ga", 0.1783, 0.3338, 0.9982], ["Ga", 0.3323, 0.6652, 0.0005], ["Ga", 0.3296, 0.1608, 0.9998], ["Ga", 0.4997, 0.4953, 0.9959], ["Ga", 0.6682, 0.835, 0.0013], ["Ga", 0.5084, 0.0079, 0.0023], ["Ga", 0.6651, 0.3362, 0.0047], ["Ga", 0.837, 0.6706, 0.0028], ["Ga", 0.8387, 0.1771, 0.9989], ["N", 0.1655, 0.6653, 0.0153], ["N", 0.3338, 0.9942, 0.0145], ["N", 0.1646, 0.1624, 0.0145], ["N", 0.34, 0.503, 0.0139], ["N", 0.5016, 0.8349, 0.0146], ["N", 0.4937, 0.3304, 0.015], ["N", 0.6648, 0.6644, 0.0134], ["N", 0.8358, 0.0065, 0.0122], ["N", 0.6749, 0.1728, 0.0164], ["N", 0.8358, 0.5038, 0.0159], ["N", 0.0004, 0.8407, 0.015], ["N", 0.0083, 0.3354, 0.0136], ["Ga", 0.167, 0.6671, 0.0589], ["Ga", 0.333, 0.9993, 0.0584], ["Ga", 0.1656, 0.1653, 0.0578], ["Ga", 0.3344, 0.4998, 0.0578], ["Ga", 0.4998, 0.8332, 0.0586], ["Ga", 0.4974, 0.3331, 0.0586], ["Ga", 0.6649, 0.6651, 0.0581], ["Ga", 0.8353, 0.0018, 0.0574], ["Ga", 0.6684, 0.1671, 0.0596], ["Ga", 0.8342, 0.501, 0.0596], ["Ga", 0.0008, 0.836, 0.0585], ["Ga", 0.0018, 0.333, 0.0581], ["N", 0.0, 0.5, 0.073], ["N", 0.1667, 0.8333, 0.073], ["N", 0.0, 0.0, 0.073], ["N", 0.1667, 0.3333, 0.073], ["N", 0.3333, 0.6667, 0.073], ["N", 0.3333, 0.1667, 0.073], ["N", 0.5, 0.5, 0.073], ["N", 0.6667, 0.8333, 0.073], ["N", 0.5, 0.0, 0.073], ["N", 0.6667, 0.3333, 0.073], ["N", 0.8333, 0.6667, 0.073], ["N", 0.8333, 0.1667, 0.073], ["Ga", 0.0, 0.5, 0.1172], ["Ga", 0.1667, 0.8333, 0.1172], ["Ga", 0.0, 0.0, 0.1172], ["Ga", 0.1667, 0.3333, 0.1172], ["Ga", 0.3333, 0.6667, 0.1172], ["Ga", 0.3333, 0.1667, 0.1172], ["Ga", 0.5, 0.5, 0.1172], ["Ga", 0.6667, 0.8333, 0.1172], ["Ga", 0.5, 0.0, 0.1172], ["Ga", 0.6667, 0.3333, 0.1172], ["Ga", 0.8333, 0.6667, 0.1172], ["Ga", 0.8333, 0.1667, 0.1172], ["N", 0.1667, 0.6667, 0.1316], ["N", 0.3333, 1.0, 0.1316], ["N", 0.1667, 0.1667, 0.1316], ["N", 0.3333, 0.5, 0.1316], ["N", 0.5, 0.8333, 0.1316], ["N", 0.5, 0.3333, 0.1316], ["N", 0.6667, 0.6667, 0.1316], ["N", 0.8333, 1.0, 0.1316], ["N", 0.6667, 0.1667, 0.1316], ["N", 0.8333, 0.5, 0.1316], ["N", 0.0, 0.8333, 0.1316], ["N", 1.0, 0.3333, 0.1316], ["Ga", 0.1667, 0.6667, 0.1758], ["Ga", 0.3333, 1.0, 0.1758], ["Ga", 0.1667, 0.1667, 0.1758], ["Ga", 0.3333, 0.5, 0.1758], ["Ga", 0.5, 0.8333, 0.1758], ["Ga", 0.5, 0.3333, 0.1758], ["Ga", 0.6667, 0.6667, 0.1758], ["Ga", 0.8333, 1.0, 0.1758], ["Ga", 0.6667, 0.1667, 0.1758], ["Ga", 0.8333, 0.5, 0.1758], ["Ga", 0.0, 0.8333, 0.1758], ["Ga", 1.0, 0.3333, 0.1758], ["N", 0.0, 0.5, 0.1902], ["N", 0.1667, 0.8333, 0.1902], ["N", 0.0, 0.0, 0.1902], ["N", 0.1667, 0.3333, 0.1902], ["N", 0.3333, 0.6667, 0.1902], ["N", 0.3333, 0.1667, 0.1902], ["N", 0.5, 0.5, 0.1902], ["N", 0.6667, 0.8333, 0.1902], ["N", 0.5, 0.0, 0.1902], ["N", 0.6667, 0.3333, 0.1902], ["N", 0.8333, 0.6667, 0.1902], ["N", 0.8333, 0.1667, 0.1902], ["Ga", 0.0, 0.5, 0.2344], ["Ga", 0.1667, 0.8333, 0.2344], ["Ga", 0.0, 0.0, 0.2344], ["Ga", 0.1667, 0.3333, 0.2344], ["Ga", 0.3333, 0.6667, 0.2344], ["Ga", 0.3333, 0.1667, 0.2344], ["Ga", 0.5, 0.5, 0.2344], ["Ga", 0.6667, 0.8333, 0.2344], ["Ga", 0.5, 0.0, 0.2344], ["Ga", 0.6667, 0.3333, 0.2344], ["Ga", 0.8333, 0.6667, 0.2344], ["Ga", 0.8333, 0.1667, 0.2344], ["N", 0.1667, 0.6667, 0.2488], ["N", 0.3333, 1.0, 0.2488], ["N", 0.1667, 0.1667, 0.2488], ["N", 0.3333, 0.5, 0.2488], ["N", 0.5, 0.8333, 0.2488], ["N", 0.5, 0.3333, 0.2488], ["N", 0.6667, 0.6667, 0.2488], ["N", 0.8333, 1.0, 0.2488], ["N", 0.6667, 0.1667, 0.2488], ["N", 0.8333, 0.5, 0.2488], ["N", 0.0, 0.8333, 0.2488], ["N", 1.0, 0.3333, 0.2488], ["H", 0.3333, 1.0, 0.2718], ["H", 0.1667, 0.1667, 0.2718], ["H", 0.3333, 0.5, 0.2718], ["H", 0.5, 0.8333, 0.2718], ["H", 0.6667, 0.6667, 0.2718], ["H", 0.6667, 0.1667, 0.2718], ["H", 0.8333, 0.5, 0.2718], ["H", 0.0, 0.8333, 0.2718], ["H", 1.0, 0.3333, 0.2718], ["N", 0.872, 0.6633, 0.6759], ["Hf", 0.9417, 0.2819, 0.7082], ["O", 0.5887, 0.3675, 0.9129], ["O", 0.0787, 0.4085, 0.9239], ["O", 0.676, 0.6029, 0.9156], ["O", 0.711, 0.8491, 0.8278], ["B", 0.916, 0.5737, 0.6893], ["N", 0.3255, 0.6825, 0.958], ["N", 0.2139, 0.3186, 0.9579], ["O", 0.1909, 0.4401, 0.8569], ["B", 0.584, 0.4782, 0.9296], ["N", 0.1513, 0.8734, 0.7432], ["Hf", 0.0982, 0.8713, 0.7875], ["O", 0.0307, 0.0014, 0.7822], ["N", 0.942, 0.5311, 0.8581], ["Hf", 0.3339, 0.4604, 0.8209], ["Hf", 0.7007, 0.168, 0.7613], ["O", 0.6877, 0.8672, 0.6743], ["B", 0.9698, 0.7347, 0.9441], ["Hf", 0.0329, 0.8329, 0.7042], ["Hf", 0.7831, 0.5473, 0.8813], ["O", 0.1694, 0.4232, 0.7964], ["O", 0.3186, 0.9789, 0.7921], ["O", 0.8322, 0.1072, 0.7873], ["O", 0.8541, 0.3779, 0.9141], ["O", 0.6672, 0.5397, 0.7302], ["O", 0.0805, 0.008, 0.6756], ["N", 0.5192, 0.0776, 0.73], ["O", 0.9885, 0.0406, 0.8409], ["Hf", 0.1186, 0.5366, 0.7745], ["O", 0.1816, 0.619, 0.8903], ["O", 0.3175, 0.8735, 0.9189], ["O", 0.3433, 0.2822, 0.6643], ["N", 0.1055, 0.786, 0.9584], ["O", 0.7359, 0.8135, 0.7703], ["O", 0.4582, 0.5916, 0.8558], ["Hf", 0.8018, 0.8203, 0.9309], ["Hf", 0.4388, 0.273, 0.8787], ["Hf", 0.4958, 0.8446, 0.939], ["O", 0.5394, 0.5778, 0.677], ["O", 0.3027, 0.1029, 0.9605], ["O", 0.3097, 0.6741, 0.6721], ["B", 0.314, 0.8105, 0.6813], ["O", 0.5516, 0.0425, 0.9057], ["Hf", 0.0031, 0.3869, 0.8777], ["N", 0.9677, 0.7602, 0.9118], ["O", 0.1084, 0.469, 0.7297], ["O", 0.5399, 0.9511, 0.781], ["Hf", 0.5319, 0.765, 0.7713], ["Hf", 0.6658, 0.7122, 0.7072], ["O", 0.1259, 0.6829, 0.8036], ["Hf", 0.9784, 0.9033, 0.8688], ["Hf", 0.674, 0.2191, 0.9351], ["Hf", 0.8359, 0.0734, 0.8312], ["O", 0.8979, 0.6985, 0.7813], ["O", 0.043, 0.1724, 0.7271], ["Hf", 0.4727, 0.9979, 0.8235], ["B", 0.9487, 0.3785, 0.9396], ["O", 0.303, 0.3976, 0.7179], ["N", 0.9936, 0.9996, 0.9506], ["Hf", 0.8036, 0.509, 0.7539], ["Hf", 0.4598, 0.4083, 0.7431], ["O", 0.8146, 0.6966, 0.8505], ["Hf", 0.8083, 0.3961, 0.8256], ["Hf", 0.3467, 0.8962, 0.7514], ["Hf", 0.1612, 0.6526, 0.9349], ["Hf", 0.7358, 0.6933, 0.8072], ["Hf", 0.0833, 0.1966, 0.9222], ["N", 0.377, 0.8041, 0.8431], ["O", 0.3614, 0.0868, 0.9014], ["O", 0.1177, 0.0582, 0.8968], ["O", 0.3182, 0.7946, 0.7122], ["N", 0.7867, 0.0974, 0.73], ["O", 0.5671, 0.2904, 0.7556], ["O", 0.0965, 0.2931, 0.6743], ["N", 0.4942, 0.7421, 0.9028], ["O", 0.8472, 0.689, 0.9606], ["O", 0.1914, 0.8224, 0.6732], ["B", 0.3416, 0.3768, 0.9417], ["O", 0.7933, 0.1691, 0.6739], ["O", 0.8832, 0.2762, 0.8404], ["O", 0.1102, 0.8576, 0.8437], ["O", 0.3873, 0.3547, 0.7848], ["O", 0.6625, 0.3333, 0.9643], ["O", 0.567, 0.037, 0.962], ["O", 0.3652, 0.3189, 0.8409], ["O", 0.9491, 0.4785, 0.6763], ["O", 0.4894, 0.6057, 0.7389], ["O", 0.8113, 0.3406, 0.7327], ["O", 0.3785, 0.2045, 0.7225], ["Hf", 0.1778, 0.9736, 0.9317], ["O", 0.6422, 0.0194, 0.8481], ["Hf", 0.898, 0.0099, 0.7536], ["Hf", 0.5037, 0.2956, 0.8116], ["N", 0.3221, 0.354, 0.9074], ["O", 0.5776, 0.8323, 0.725], ["O", 0.8755, 0.8602, 0.7201], ["O", 0.9496, 0.6128, 0.7203], ["O", 0.4506, 0.9373, 0.6709], ["Hf", 0.3112, 0.5974, 0.7177], ["B", 0.4844, 0.1842, 0.7339], ["B", 0.4137, 0.0005, 0.9065], ["O", 0.9913, 0.4976, 0.9595], ["O", 0.5184, 0.6163, 0.8004], ["O", 0.6611, 0.8333, 0.9584], ["O", 0.861, 0.2384, 0.9546], ["N", 0.319, 0.6895, 0.7609], ["N", 0.485, 0.4597, 0.9529], ["Hf", 0.334, 0.5421, 0.8919], ["O", 0.6822, 0.4811, 0.7969], ["N", 0.6395, 0.3907, 0.8531], ["Hf", 0.6333, 0.9982, 0.6982], ["O", 0.9517, 0.1933, 0.8908], ["Hf", 0.558, 0.8109, 0.8604], ["Hf", 0.2016, 0.2092, 0.6974], ["Hf", 0.1578, 0.7098, 0.8478], ["O", 0.6361, 0.2096, 0.8051], ["O", 0.9012, 0.4365, 0.7843], ["O", 0.8024, 0.8861, 0.8904], ["O", 0.4289, 0.1331, 0.8439]]}, "definitions": "The barrier for holes is the channel's valence edge less the insulator's, and that for electrons is the insulator's conduction edge less the channel's. By our own rule, the glass's valence edge passes over one filled level for every 20 anions, which in oxides usually puts it 0.2 to 0.7 eV under the highest, and with nitrogen can put it further. Its conduction edge passes over up to as many empty levels that are spread over fewer than ten atoms.", "run_times": ["r²SCAN and HSE06 on the channel's crystal (4 atoms): 11 s on 16 vCPUs (Intel Xeon).", "melt, quench and vibrations of the glass with PET-MAD, 6 runs (109 atoms): 2,506 to 2,654 s each on 4 vCPUs (AMD EPYC).", "r²SCAN relaxation of the glass in the DFT code, 6 runs (109 atoms): 386 to 775 s each on 16 vCPUs (Intel Xeon).", "levels of the glass in the DFT code, once with HSE06 and twice with dielectric-dependent PBE0, 6 runs (109 atoms): 674 to 2,979 s each on 16 vCPUs (Intel Xeon).", "melt and quench of the insulator on the channel with PET-MAD, 10 runs (288 atoms): 942 to 2,971 s each on 16 vCPUs (AMD EPYC, Intel Xeon).", "r²SCAN relaxation of the stack in the DFT code, 10 runs (378 atoms): 438 to 1,867 s each on 16 vCPUs (AMD EPYC, Intel Xeon)."]}